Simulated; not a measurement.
{"formula": "Ba3Mg4Zn4", "space_group": "Immm", "property": "electric field gradients and quadrupole couplings", "method": {"name": "r²SCAN", "program": "dft", "known_error": "In our tests on 74 crystals, 83 quadrupole couplings of various elements lay typically 10% from the measured ones, and within 25% four times in five, though small ones can be far off."}, "notes": ["The gradients are for atoms at rest. Vzz is the tensor's principal value of largest size. A coupling is the size of eQVzz/h, for the isotope's tabulated quadrupole moment Q (Stone, IAEA, INDC(NDS)-0833, 2021). A site's number counts its element's sites in the structure's order."], "caution": "Some of these results are doubtful; see the notes after them.", "structure": {"cell": {"a": 4.681, "b": 8.369, "c": 15.92}, "sites": [["Ba", "2a", 0, 0, 0], ["Ba", "4j", 0.5, 0, 0.3803], ["Mg", "8l", 0, 0.3124, 0.3208], ["Zn", "4h", 0, 0.185, 0.5], ["Zn", "4i", 0, 0, 0.2238]], "relaxed_in": "r²SCAN", "starting_structure": "a calculated one from the Alexandria database"}, "values": {"sites": {"Ba1": {"Vzz_1e21_V_per_m2": -1.6, "asymmetry": 0.55, "isotope": "137Ba", "quadrupole_coupling_size_MHz": 9.12, "highest_NQR_line_MHz": 4.79}, "Ba2": {"Vzz_1e21_V_per_m2": -8.55, "asymmetry": 0.62, "isotope": "137Ba", "quadrupole_coupling_size_MHz": 48.8, "highest_NQR_line_MHz": 25.9}, "Mg": {"Vzz_1e21_V_per_m2": -0.63, "asymmetry": 0.19, "isotope": "25Mg", "quadrupole_coupling_size_MHz": 3.04, "highest_NQR_line_MHz": 0.906}, "Zn1": {"Vzz_1e21_V_per_m2": 6.12, "asymmetry": 0.51, "Vzz_axis": "along a", "isotope": "67Zn", "quadrupole_coupling_size_MHz": 18.0, "highest_NQR_line_MHz": 5.18}, "Zn2": {"Vzz_1e21_V_per_m2": 5.35, "asymmetry": 0.15, "Vzz_axis": "along c", "isotope": "67Zn", "quadrupole_coupling_size_MHz": 15.8, "highest_NQR_line_MHz": 4.71}}}, "ground_state": {"method": "r²SCAN", "program": "dft", "energy_above_hull_meV_per_atom": 56, "magnetic_order": "none"}, "notes_on_the_results": {"notes": ["At Ba1, Ba2 and Mg, a coarser mesh of k-points may change the gradient by up to a quarter, or by 0.04 × 10²¹ V/m² where it is small."]}, "run_times": {"this_property": ["r²SCAN single point with electric field gradients (11 atoms, 648 k-points): 20 s on 16 vCPUs (AMD EPYC).", "r²SCAN single point with electric field gradients (11 atoms, 288 k-points): 36 s on 4 vCPUs (AMD EPYC).", "Together these used 7.7 vCPU-minutes."]}}